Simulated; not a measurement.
{"material": "amorphous SiO₂/largely crystalline HfO₂ with an oxide layer of 75% Gd and 25% In", "family": "dipole layers between amorphous silica and largely crystalline hafnia", "design": {"dopant": "Gd", "codopant": "In", "share": 25}, "added_cations_1e14_per_cm2": {"Gd": 5.44, "In": 1.81}, "method": "Learned potentials made this structure. NEP89 quenched the two films, and PET-MAD relaxed them, and then, with every mass set to 25 u, melted the middle of the stack at 5000 K, held it at 3200 K for 4.5 ps, cooled it to 1400 K in 9 ps and then to 100 K, and relaxed it. r²SCAN in VASP at 420 eV (PAW, Γ point, dipole correction) then relaxed it for up to 12 steps, towards 0.12 eV/Å. Atoms tagged 0 stayed where the potentials put them, and those tagged 2 moved as one body. A threshold shift is the vacuum step of a blank, which is the same stack with a layer of HfO₂, less this stack's. The learned potential is poor for open 4f shells, so it melted Y in place of Gd, and only the DFT relaxation tells the two apart. There Gd is trivalent, with its 4f electrons held in the core, so their levels are left out of the gap. Our DFT code has no PAW file of Eu, Gd or Yb with 4f in the core, so VASP calculated these cells. The undoped ones are our DFT code's.", "check_against_measurements": "This method missed its check: for six elements, differences between mean shifts were 0.32 V off, where 0.25 was allowed and predicting no change gives 0.44. That supports a large change's direction, and not its size. The other quantities are unchecked. Measured with Gd alone, in other stacks: about −0.35 V from a cap of unknown dose, though +0.11 V without the gate's silicon overlayer (Caraveo-Frescas et al., Applied Physics Letters, 2012). No measured shift was compared for In.", "limits": "There is no silicon channel, gate metal or fixed charge, and the layer was put at the interface by hand. The potentials have no explicit long-range electrostatics. PET-MAD's energies favour large dipoles more than r²SCAN's do, so it probably exaggerates differences between layers. The slab's free faces can set its gap. The melt's height is fixed by an assumed volume for each oxide, which the added thickness mostly repeats.", "note": "This is one small glass. Its step scatters from glass to glass by 0.6 to 1.2 V, depending on the layer, so only the mean of many is a prediction. A state's shares are of its weight inside VASP's PAW spheres, and another division would give other shares.", "zero_of_the_shifts": "The blank only adds HfO₂ to HfO₂, which should shift nothing, yet its vacuum step lies 0.26 ± 0.05 V from that of the stack with no layer, for an unknown cause. So the zero of these shifts is unsure by about that much, and those from the blank were mostly more negative than the measured ones.", "threshold_shift_of_all_cells_V": {"mean": -0.324, "standard_error": 0.075, "cells": 127, "mean_from_the_stack_with_no_layer": -0.064}, "r2SCAN": {"vacuum_step_hafnia_less_silica_eV": -0.319, "slab_gap_eV": 3.352, "highest_filled_state_shares": {"Si": 0.0, "O": 0.95, "Hf": 0.05, "Gd": 0.0, "In": 0.0}, "lowest_empty_state_shares": {"Si": 0.01, "O": 0.38, "Hf": 0.17, "Gd": 0.1, "In": 0.34}, "threshold_shift_V": -1.282, "largest_force_left_eV_per_angstrom": 0.165, "dopants": {"Gd": {"effective_coordination_number": 5.32, "oxygen_bond_angstrom": 2.296, "share_of_its_oxygens_on_Si": 0.29, "share_of_its_oxygens_on_Hf": 0.71}, "In": {"effective_coordination_number": 4.94, "oxygen_bond_angstrom": 2.135, "share_of_its_oxygens_on_Si": 0.11, "share_of_its_oxygens_on_Hf": 0.89}}, "Si_O_Si_bridges": 45, "oxygens_on_one_Si": 6, "O_O_bonds": 0}, "structure_from_the_learned_potentials": {"cell_angstrom": [10.5, 10.5, 29.0], "elements": "Si Si Si Si O Si O O O O O O O O Si O Si O O O O Si Si O Si O Si Si O Si O Si O O Si O O Si Si O Si O O O Si O Si O O O O O O O O Si O O O Si O O O O O O Si O O O Si O O O O Hf Hf Hf O O Hf O Hf O Hf O O Hf O O Hf Hf O O Hf Hf O O Hf Hf O O O O Hf O O Hf O Hf O O Hf O O O O O O O Hf O O O O Hf Hf O O O O O Hf Hf O O O O O O O O Hf Hf Gd O Gd O Gd O O O O O O O Gd In Gd O In O Gd O", "tags": "10110101010010101001100110010000001010010001110011011111001011010101111012222222211112211112212111111122111221212121221211121121221112221212222211111111111111111111", "positions_angstrom": [[5.652, 10.324, 11.592], [0.029, 0.477, 6.122], [3.724, 2.07, 11.716], [1.372, 1.242, 9.788], [0.359, 4.674, 5.483], [9.549, 2.745, 10.791], [9.82, 3.483, 7.505], [9.43, 1.306, 11.554], [0.684, 6.24, 7.693], [4.604, 0.831, 12.378], [0.181, 1.954, 5.471], [3.672, 9.9, 7.775], [9.882, 7.632, 9.931], [10.15, 7.222, 5.494], [4.364, 3.95, 9.41], [7.643, 7.976, 5.572], [10.251, 6.278, 9.021], [6.54, 6.491, 7.37], [8.519, 3.264, 5.202], [5.222, 10.325, 10.013], [9.108, 9.134, 12.05], [5.299, 6.483, 8.382], [2.772, 0.63, 7.173], [2.23, 0.291, 17.717], [8.541, 0.001, 11.229], [7.267, 3.893, 7.425], [9.726, 9.904, 8.643], [2.048, 5.278, 10.792], [4.418, 3.445, 7.874], [9.18, 8.419, 5.999], [9.658, 9.838, 5.323], [4.358, 3.107, 6.303], [4.987, 6.878, 5.291], [2.139, 1.494, 8.401], [9.278, 4.944, 13.044], [1.559, 10.446, 6.331], [2.923, 6.642, 10.919], [0.732, 6.16, 6.063], [6.57, 6.749, 5.782], [5.108, 7.956, 9.022], [3.713, 6.039, 5.954], [9.44, 8.628, 7.618], [3.912, 6.239, 7.558], [1.782, 4.811, 12.277], [4.235, 9.304, 9.224], [1.468, 6.031, 15.497], [8.556, 4.02, 8.379], [9.779, 0.637, 7.567], [3.383, 2.91, 13.065], [3.297, 8.32, 13.035], [2.232, 6.563, 5.561], [0.431, 2.54, 9.991], [5.361, 5.261, 9.469], [9.479, 6.627, 12.557], [8.395, 3.082, 9.687], [10.019, 7.817, 11.538], [7.074, 5.351, 5.132], [8.817, 5.601, 8.702], [9.534, 3.987, 11.781], [9.993, 3.36, 5.894], [0.592, 5.503, 10.138], [2.443, 1.324, 11.011], [3.708, 4.437, 5.606], [0.55, 10.294, 9.598], [3.584, 1.677, 6.214], [10.384, 4.577, 14.166], [7.146, 3.866, 5.8], [2.836, 4.344, 9.753], [3.044, 9.072, 10.334], [8.491, 10.059, 9.673], [2.633, 8.086, 11.558], [5.812, 2.971, 5.57], [7.721, 10.442, 20.181], [0.688, 6.607, 23.816], [7.691, 6.607, 23.809], [4.191, 10.488, 22.338], [5.94, 2.653, 23.439], [7.69, 10.49, 22.34], [5.94, 4.123, 22.046], [9.442, 6.652, 21.853], [9.439, 2.652, 23.445], [1.736, 0.585, 14.809], [0.612, 7.171, 16.873], [5.277, 3.05, 19.417], [2.354, 6.914, 19.792], [5.941, 6.651, 21.853], [9.441, 4.123, 22.054], [2.235, 4.642, 14.196], [1.031, 8.216, 11.934], [5.225, 7.962, 16.854], [7.317, 7.684, 17.092], [7.691, 5.238, 22.336], [7.686, 3.8, 23.866], [0.762, 5.515, 20.28], [0.69, 5.24, 22.341], [0.543, 0.302, 16.416], [9.763, 1.724, 16.065], [7.93, 4.935, 19.928], [6.092, 1.117, 19.634], [2.294, 0.983, 19.694], [0.638, 10.464, 20.2], [2.048, 3.241, 15.571], [2.437, 1.404, 21.856], [2.439, 9.376, 22.055], [9.408, 9.521, 19.52], [8.366, 7.838, 18.994], [7.018, 5.902, 17.513], [0.688, 10.49, 22.341], [5.942, 1.4, 21.855], [6.876, 4.08, 18.41], [2.436, 6.654, 21.857], [7.812, 4.78, 13.616], [4.19, 5.239, 22.337], [6.939, 7.095, 14.999], [4.192, 6.605, 23.811], [4.919, 4.566, 17.338], [9.439, 9.375, 22.049], [4.191, 3.798, 23.864], [3.436, 8.414, 19.136], [5.941, 9.372, 22.049], [4.0, 9.494, 17.569], [4.151, 0.392, 20.096], [4.146, 10.073, 15.454], [0.69, 1.358, 23.816], [4.112, 5.412, 14.706], [9.521, 6.127, 19.528], [2.44, 2.652, 23.441], [5.782, 2.394, 15.364], [7.689, 9.049, 23.866], [0.687, 9.05, 23.867], [7.438, 2.108, 18.498], [7.404, 9.659, 15.381], [3.637, 4.134, 18.846], [2.439, 7.902, 23.443], [4.191, 9.047, 23.865], [0.69, 3.8, 23.869], [9.565, 10.144, 17.723], [7.69, 1.357, 23.815], [0.518, 7.786, 18.951], [4.189, 1.356, 23.81], [2.44, 4.125, 22.052], [9.439, 1.403, 21.859], [5.94, 7.901, 23.439], [9.439, 7.901, 23.439], [3.7, 1.762, 14.939], [3.902, 5.496, 20.211], [8.78, 8.276, 14.41], [2.482, 5.802, 18.067], [7.407, 1.332, 16.413], [7.11, 0.512, 11.697], [5.839, 8.948, 12.371], [10.165, 5.469, 17.751], [9.173, 7.363, 16.31], [2.202, 2.796, 19.056], [5.693, 0.118, 17.893], [4.652, 2.842, 10.588], [5.513, 8.664, 14.453], [2.275, 9.119, 14.599], [6.386, 4.641, 15.198], [0.29, 8.959, 15.411], [3.802, 6.342, 16.537], [2.556, 8.17, 16.523], [10.186, 3.862, 16.201], [7.902, 3.701, 16.576]]}, "structure_after_r2SCAN": {"cell_angstrom": [10.5, 10.5, 29.0], "elements": "Si Si Si Si O Si O O O O O O O O Si O Si O O O O Si Si O Si O Si Si O Si O Si O O Si O O Si Si O Si O O O Si O Si O O O O O O O O Si O O O Si O O O O O O Si O O O Si O O O O Hf Hf Hf O O Hf O Hf O Hf O O Hf O O Hf Hf O O Hf Hf O O Hf Hf O O O O Hf O O Hf O Hf O O Hf O O O O O O O Hf O O O O Hf Hf O O O O O Hf Hf O O O O O O O O Hf Hf Gd O Gd O Gd O O O O O O O Gd In Gd O In O Gd O", "tags": "10110101010010101001100110010000001010010001110011011111001011010101111012222222211112211112212111111122111221212121221211121121221112221212222211111111111111111111", "positions_angstrom": [[5.652, 10.314, 11.53], [0.029, 0.477, 6.122], [3.674, 2.035, 11.718], [1.355, 1.235, 9.777], [0.359, 4.674, 5.483], [9.501, 2.713, 10.739], [9.82, 3.483, 7.505], [9.417, 1.3, 11.552], [0.684, 6.24, 7.693], [4.579, 0.786, 12.307], [0.181, 1.954, 5.471], [3.672, 9.9, 7.775], [9.883, 7.656, 9.883], [10.15, 7.222, 5.494], [4.351, 3.952, 9.405], [7.643, 7.976, 5.572], [10.244, 6.29, 9.008], [6.54, 6.491, 7.37], [8.519, 3.264, 5.202], [5.28, 10.362, 9.934], [9.073, 9.106, 11.984], [5.299, 6.483, 8.382], [2.772, 0.63, 7.173], [1.852, 0.082, 17.502], [8.523, -0.003, 11.22], [7.267, 3.893, 7.425], [9.726, 9.904, 8.643], [2.057, 5.315, 10.707], [4.418, 3.445, 7.874], [9.18, 8.419, 5.999], [9.658, 9.838, 5.323], [4.358, 3.107, 6.303], [4.987, 6.878, 5.291], [2.139, 1.494, 8.401], [9.282, 4.918, 12.938], [1.559, 10.446, 6.331], [2.89, 6.708, 10.76], [0.732, 6.16, 6.063], [6.57, 6.749, 5.782], [5.124, 7.962, 9.01], [3.713, 6.039, 5.954], [9.44, 8.628, 7.618], [3.912, 6.239, 7.558], [1.856, 4.862, 12.195], [4.276, 9.326, 9.198], [1.149, 6.029, 15.195], [8.556, 4.02, 8.379], [9.779, 0.637, 7.567], [3.253, 2.828, 13.062], [3.228, 8.333, 12.956], [2.232, 6.563, 5.561], [0.399, 2.524, 9.968], [5.362, 5.256, 9.468], [9.524, 6.584, 12.469], [8.357, 2.994, 9.611], [10.022, 7.818, 11.493], [7.074, 5.351, 5.132], [8.817, 5.601, 8.702], [9.378, 4.036, 11.606], [9.993, 3.36, 5.894], [0.572, 5.506, 10.118], [2.4, 1.298, 11.005], [3.708, 4.437, 5.606], [0.546, 10.282, 9.589], [3.584, 1.677, 6.214], [10.395, 4.292, 13.927], [7.146, 3.866, 5.8], [2.817, 4.371, 9.666], [3.077, 9.143, 10.3], [8.477, 10.091, 9.652], [2.618, 8.121, 11.467], [5.812, 2.971, 5.57], [7.292, 10.193, 19.886], [0.264, 6.3, 23.494], [7.267, 6.3, 23.486], [3.767, 10.181, 22.016], [5.516, 2.346, 23.116], [7.266, 10.183, 22.018], [5.516, 3.816, 21.724], [9.018, 6.345, 21.531], [9.015, 2.346, 23.123], [1.408, 0.494, 14.652], [0.314, 7.024, 16.667], [4.78, 2.797, 19.032], [1.941, 6.653, 19.527], [5.518, 6.344, 21.531], [9.017, 3.817, 21.732], [2.083, 4.585, 14.129], [1.02, 8.268, 11.852], [4.956, 7.897, 16.78], [7.002, 7.514, 16.932], [7.267, 4.931, 22.013], [7.262, 3.494, 23.544], [0.345, 5.244, 19.979], [0.267, 4.933, 22.019], [0.195, 0.126, 16.211], [9.463, 1.571, 15.851], [7.515, 4.752, 19.687], [5.698, 0.943, 19.36], [1.862, 0.815, 19.439], [0.244, 10.238, 19.904], [1.93, 3.24, 15.606], [2.013, 1.097, 21.534], [2.015, 9.069, 21.732], [9.009, 9.335, 19.261], [7.991, 7.64, 18.79], [6.709, 5.709, 17.258], [0.264, 10.184, 22.019], [5.518, 1.094, 21.533], [6.459, 3.897, 18.194], [2.013, 6.348, 21.535], [7.883, 4.857, 13.677], [3.766, 4.932, 22.015], [6.596, 6.994, 14.874], [3.768, 6.298, 23.489], [4.598, 4.462, 17.111], [9.015, 9.068, 21.727], [3.767, 3.491, 23.542], [3.114, 8.088, 18.928], [5.517, 9.066, 21.727], [3.654, 9.369, 17.508], [3.718, 0.107, 19.676], [3.81, 9.961, 15.397], [0.266, 1.051, 23.494], [3.88, 5.448, 14.577], [9.126, 5.925, 19.271], [2.016, 2.345, 23.119], [5.551, 2.309, 15.184], [7.265, 8.742, 23.544], [0.263, 8.743, 23.545], [7.094, 1.974, 18.387], [7.122, 9.586, 15.14], [3.168, 3.92, 18.444], [2.015, 7.596, 23.12], [3.767, 8.74, 23.543], [0.266, 3.494, 23.546], [9.158, 9.982, 17.474], [7.266, 1.051, 23.493], [0.131, 7.586, 18.753], [3.765, 1.049, 23.488], [2.016, 3.818, 21.73], [9.016, 1.097, 21.537], [5.517, 7.594, 23.116], [9.015, 7.595, 23.117], [3.444, 1.674, 14.974], [3.442, 5.171, 19.89], [8.45, 8.129, 14.228], [2.055, 5.638, 17.753], [7.143, 1.175, 16.236], [7.103, 0.511, 11.715], [5.804, 8.893, 12.224], [9.818, 5.338, 17.49], [8.861, 7.267, 16.156], [1.744, 2.59, 18.741], [5.38, 0.002, 17.624], [4.59, 2.86, 10.609], [5.213, 8.608, 14.315], [2.003, 9.019, 14.473], [6.159, 4.6, 15.049], [-0.006, 8.815, 15.214], [3.577, 6.309, 16.446], [2.257, 8.061, 16.39], [9.876, 3.714, 16.003], [7.605, 3.53, 16.454]]}, "run_times": ["melt and quench of 2 cells with the learned potential PET-MAD, 64 runs (164 atoms): 2,525 to 8,018 s each on 4 vCPUs (AMD EPYC, Intel Xeon).", "r²SCAN relaxation in VASP, 128 runs (164 atoms): 1,011 to 12,956 s each on 16 vCPUs (AMD EPYC, Intel Xeon).", "HSE06 single point in VASP, 4 runs (164 atoms): 1,352 to 2,880 s each on 16 vCPUs (AMD EPYC)."]}